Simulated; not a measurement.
{"formula": "RbRhSe2", "space_group": "R-3m", "property": "effective masses", "method": {"name": "r²SCAN without spin–orbit coupling or phonons, as the bare bands' conductivity masses, averaged over each edge's carriers at 300 K", "program": "The DFT code and BoltzTraP2 26.3.1", "known_error": "We have no test on the edges of a gap that may lie between d levels, whose masses depend strongly on the functional."}, "notes": ["A carrier's mass is the harmonic mean over directions.", "The distance to the next band is the least at one k-point, among the states within 0.1 eV of the edge.", "Coordinates of k are in the reciprocal axes of the conventional cell."], "caution": "Some of these results are doubtful; see the notes after them.", "structure": {"cell": {"a": 3.879, "c": 22.185}, "sites": [["Rb", "3a", 0, 0, 0], ["Rh", "3b", 0, 0, 0.5], ["Se", "6c", 0, 0, 0.2207]], "relaxed_in": "r²SCAN", "starting_structure": "a calculated one, made by putting other elements into a structure from the Materials Project or the Crystallography Open Database and relaxing it with the learned potential PET-OMat"}, "values": {"electron_mass_mₑ": 0.35, "electron_masses_by_direction_mₑ": {"in the ab plane": 0.3, "along c": 0.58}, "electron_density_of_states_mass_mₑ": 1.2, "effective_density_of_conduction_states_at_300_K_per_cm3": 3.4e+19, "conduction_bottom_at": "near k = (0.25, 0, 0.79)", "distance_to_the_next_conduction_band_eV": 1.03, "hole_mass_mₑ": 1.2, "hole_masses_by_direction_mₑ": {"in the ab plane": 0.96, "along c": 2.3}, "hole_density_of_states_mass_mₑ": 5.0, "effective_density_of_valence_states_at_300_K_per_cm3": 2.8e+20, "valence_top_at": "near k = (0.14, 0, 1.17)", "distance_to_the_next_valence_band_eV": 0.28}, "ground_state": {"method": "r²SCAN", "program": "dft", "energy_above_hull_meV_per_atom": 0, "magnetic_order": "none"}, "notes_on_the_results": {"notes": ["The gap of these bands, 1.04 eV, is well under HSE06's with spin–orbit coupling, 1.75, but HSE06 can overstate the gaps of such compounds, so either may be the nearer.", "The remaining notes are on the crystal's structure and ground state.", "At its size, the gap in r²SCAN is typically 20 to 40% too narrow, by our tests, and can be under half the real one."]}, "run_times": {"this_property": ["r²SCAN single point with band energies, 7 runs (4 atoms, 100 k-points): from 5 s (bands at 1 k-point) to 25 s (bands at 320 k-points) on 4 vCPUs (Intel Xeon), summing to 86 s.", "BoltzTraP2, band interpolation and Boltzmann transport (4 atoms, 4 bands, 753 irreducible k-points): 45 s on 4 vCPUs (AMD EPYC).", "Together these used 8.7 vCPU-minutes."]}}